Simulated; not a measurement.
{"formula": "Ca2Pt4Ge3Sb", "space_group": "P-4m2", "property": "orbital make-up of the electronic states", "method": {"name": "r²SCAN, with Löwdin's projections of the states", "program": "our DFT code", "known_error": "In our tests on 61 crystals, our DFT code and VASP agreed within 0.05 eV on a centre and 1 point on a share nine times in ten, but another choice of orbitals often changes a share by 10 to 60% of itself, and typically moves a centre by 0.1 eV, or by 0.3 for an early metal's d and 0.7 for a metal's p."}, "notes": ["Our DFT code projects the states on free atoms' orbitals, made orthogonal by Löwdin's method, and our own script averages over energy, so counts and shares are approximate.", "A shell's centre is the mean energy of the middle 80% of its filled states, over all its element's atoms, and its marks are the means around their 10% and 90% points. Its count includes its share of the bonds, so a formally empty shell has one too.", "Energies are from the Fermi level, and states are counted down to −12 eV, or −17 for Ge 4s, Ge 4p, Sb 5s and Sb 5p. A shell may have gaps between its marks, so its centre is a mean and needn't be a level. Weight in a distant band can pull a mark far out, and the centre too.", "Densities of states are of both spins, and are converged to about 5%, except beside narrow peaks and in dips. Those at the Fermi level are averaged over about 0.1 eV, so beside a steep edge they take in its tail.", "The rest of the states lies in shells that aren't named, such as most elements' outer s, or in no orbital, as between the atoms. Most metals' empty p shells aren't projected on, so their neighbours' counts and shares take in part of that weight.", "The empty d shell of Ca is projected on for the shares, and not for the counts.", "The d shell of Ca is wide enough to take in part of the neighbours' states, so its weight at the Fermi level can be too high.", "These states are calculated without spin–orbit coupling, which would split Pt 5d and Sb 5p."], "values": {"filled_shells": {"Pt 5d": {"electrons_per_atom": 9.1, "centre_eV": -3.87, "lower_mark_eV": -5.8, "upper_mark_eV": -1.9}, "Ge 4s": {"electrons_per_atom": 1.6, "centre_eV": -9.14, "lower_mark_eV": -11.1, "upper_mark_eV": -2.4}, "Ge 4p": {"electrons_per_atom": 3.0, "centre_eV": -3.96, "lower_mark_eV": -6.6, "upper_mark_eV": -0.6}, "Sb 5s": {"electrons_per_atom": 1.6, "centre_eV": -10.23, "lower_mark_eV": -12.4, "upper_mark_eV": -2.8}, "Sb 5p": {"electrons_per_atom": 3.5, "centre_eV": -4.33, "lower_mark_eV": -7.9, "upper_mark_eV": -0.8}}, "states_at_the_fermi_level_per_eV_per_atom": 0.39, "mean_states_per_eV_per_atom_in_ranges_from_the_fermi_level": {"−1.5 to 0 eV": 0.43, "−0.3 to 0 eV": 0.4, "0 to 0.3 eV": 0.42, "0 to 1.5 eV": 0.37}, "shares_at_the_fermi_level_percent": {"Ge 4p": 33, "Pt 5d": 31, "Ca 3d": 15, "Sb 5p": 7, "Ge 4s": 4, "Sb 5s": 1, "the rest": 9}, "states_at_the_fermi_level_per_eV_per_atom_of_its_element": {"Ca 3d": 0.29, "Pt 5d": 0.3, "Ge 4s": 0.053, "Ge 4p": 0.42, "Sb 5s": 0.046, "Sb 5p": 0.28}}, "structure": {"cell": {"a": 4.388, "c": 10.268}, "sites": [["Ca", "2g", 0, 0.5, 0.2405], ["Pt", "1a", 0, 0, 0], ["Pt", "1b", 0.5, 0.5, 0], ["Pt", "2g", 0, 0.5, 0.6404], ["Ge", "1c", 0.5, 0.5, 0.5], ["Ge", "2g", 0, 0.5, 0.8778], ["Sb", "1d", 0, 0, 0.5]], "relaxed_in": "r²SCAN", "starting_structure": "a calculated one from the Alexandria database"}, "ground_state": {"method": "r²SCAN", "program": "our DFT code", "energy_above_hull_meV_per_atom": 60, "magnetic_order": "none"}, "notes_on_the_results": {"notes": ["Within 1.5 eV of the Fermi level the density of states, per eV and atom and averaged over about 0.1 eV, is highest (0.62) at −0.60 eV. Within 1.5 eV of the Fermi level it is lowest (0.27) at +1.25 eV."]}, "run_times": {"this_property": ["Our DFT code, r²SCAN single point with density of states, 2 runs (10 atoms, 256 k-points, 1,575-point k-mesh for the density of states): 24 to 48 s each on 16 vCPUs.", "Of these, the runs added for the analysis of the shells (methods run: r²SCAN) used 13 vCPU-minutes.", "Of these, the runs added for the analysis of the Fermi level (methods run: r²SCAN) used 6.4 vCPU-minutes.", "A calculation may also rest on runs that weren't added for it."]}}